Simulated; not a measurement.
{"formula": "Sc4MgIr5", "space_group": "P4/mmm", "property": "optical response and colour of a metal", "method": {"name": "r²SCAN", "program": "dft", "known_error": "In our tests on 21 metals, its reflectance near 633 nm missed the measured one by 4 percentage points in the median, but by 19 to 28 in copper, TiN and AuAl₂, and in an earlier test by 38 in VN."}, "notes": ["The spectrum is that of independent particles, without local fields or spin–orbit coupling. The free electrons' damping isn't calculated, but taken as 0.1 eV. The transitions between bands are smeared by 0.1 eV, and their lifetimes, which would smooth peaks and dips, are left out.", "A reflectance is a flat surface's at normal incidence, and the colour is that of its mirror reflection in daylight. They and ε are means over polarisations. The film is free-standing and has that mean ε, and the sunlight is AM1.5G. The sphere is far smaller than the wavelength, and a value for a range is a mean over photon energy. The dip is the lowest clear local minimum from 390 to 750 nm, and its place is only rough.", "The lowest plasmon is taken as the first energy at which ε₁ rises through zero with an ε₂ under 2, or under 5 if that zero is sharp. The strongest peak of energy loss can lie far higher. Over 8 eV ε₁ often grazes zero, so the plasmon can be many eV wide, and another zero could have counted. Its energy hasn't been tested against measurement."], "values": {"unscreened_plasma_energy_of_free_electrons_eV": 5.25, "least_unscreened_plasma_energy_over_polarisations_eV": 5.19, "polarisation_of_plasmon_and_onset": "none, as they are those of the mean ε", "lowest_plasmon_eV": 12.1, "interband_onset_eV": null, "reflectance_percent": {"450 nm": 36, "550 nm": 55, "633 nm": 65, "650 nm": 66}, "permittivity_at_633_nm": {"ε1": -9.5, "ε2": 14}, "dip_in_reflectance": {"wavelength_nm": 400, "reflectance_percent": 31}, "interband_ε2": {"0.5 eV": 48, "0.75 eV": 52, "1 eV": 59, "1.25 eV": 34, "1.5 eV": 25, "2 eV": 13, "3 eV": 7.4, "5 eV": 17}, "plasmonic_quality_−ε1/ε2_at_633_nm": 0.68, "colour_CIELAB": {"L*": 79, "a*": 2, "b*": 20, "C*": 20}, "sunlight_absorbed_by_an_opaque_piece_percent": 37, "daylight_through_a_10_nm_film_percent": 37, "width_of_hyperbolic_range_eV": 0.0, "absorption_of_a_small_sphere_in_water_um2_per_um3": {"400 to 700 nm": 23, "700 to 1350 nm": 4.0}, "mean_interband_ε2_from_800_to_2500_nm": 44}, "structure": {"cell": {"a": 3.192, "c": 15.869}, "sites": [["Sc", "2g", 0, 0, 0.193], ["Sc", "2g", 0, 0, 0.3977], ["Mg", "1a", 0, 0, 0], ["Ir", "1d", 0.5, 0.5, 0.5], ["Ir", "2h", 0.5, 0.5, 0.0961], ["Ir", "2h", 0.5, 0.5, 0.2975]], "relaxed_in": "r²SCAN", "starting_structure": "a calculated one from the Open Quantum Materials Database"}, "ground_state": {"method": "r²SCAN", "program": "dft", "energy_above_hull_meV_per_atom": 4, "magnetic_order": "none"}, "notes_on_the_results": {"notes": ["The DFT code found the electrons' ground state again for the spectrum, with its own PAW datasets, at the structure that an earlier build had relaxed. The spectrum's ε₁ includes, at each photon energy, the part from the empty bands above those that are summed, and from the atoms' cores where their datasets allow that.", "The free electrons' plasma energy is 5.25 eV (5.2 across c and 5.4 along c). The mean ε₁ first rises through zero at 2.67 eV, but with an ε₂ of 8.0 that is too damped to count as a plasmon. The lowest zero that is sharp, or has little loss, is the plasmon at 12.10 eV.", "Up to 8 eV, the mean ε₂ of the transitions between bands has local peaks of 62 at 0.9 eV and 17 at 4.8 eV. It is already over 1 at 0.3 eV, the lowest energy that is looked at, so no onset is given. A clear window, in which it stays under 1 just above the plasmon, is looked for only where the plasmon lies under 5 eV.", "Between 0.5 and 5 eV, a small sphere of it in water absorbs with its most prominent peak at 2.59 eV, where its cross-section for each volume is 30 μm² per μm³ and ε is −0.87 + 8.3i for the polarisation that absorbs most. The sphere's plasmon needs ε₁ near −3.5 and a small ε₂.", "From 4.81 eV to 4.94 eV, ε₁ is negative for one polarisation and positive for another. But to count as hyperbolic it has to be larger in size than ε₂ in both, and no such range is 0.05 eV wide. Within that stretch it comes nearest at 4.90 eV, where ε is −1.0 + 17i across c and 1.2 + 18i along c.", "ε₁ only grazes zero at the plasmon of 12.10 eV, so a small change in ε₁ would remove that crossing. At energies just above the plasmon it stays under 0.01, and it turns negative again at 12.25 eV. Its widest positive stretch after that is from 13.31 eV to 19.01 eV."]}, "run_times": {"this_property": ["r²SCAN single point with independent-particle optics (10 atoms, 392 k-points, 94 empty bands, k·p interpolation between the k-points): 75 s on 16 vCPUs (Intel Xeon)."]}}